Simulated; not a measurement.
{"reaction": "[HfI4]2 → 2 HfI4", "what": "Splitting the dimer of hafnium tetraiodide, in the gas", "about": "Each species is calculated as one uncharged molecule in vacuum, in its lowest form found, whatever its form in a real solid, liquid or vapour. Molecules are chosen to fill series, and some have never been made.", "series": ["Splitting the dimer of MI4, in the gas", "Splitting the dimer of HfZ4, in the gas"], "method": {"program": "The DFT code, in Gaussian basis sets, with all electrons and scalar relativity (X2C).", "structures": "Shapes, conformers and spins were searched with the learned potential OrbMol-v2. The lowest few of each spin were then relaxed in PBE0-D3(BJ), which also gave the harmonic vibrations. That used x2c-TZVPPall on C and H, and the energies' basis on other atoms.", "energies": "Single points on those structures, each with a search for lower electronic states, in x2c-TZVPPall (quadruple zeta from K on) with added diffuse functions, and with no counterpoise correction. Open shells are unrestricted, and so is a singlet where that lowers it. Each species has the spin that is lowest in ωB97M-V, which is the main method. ωB97M(2) is a double hybrid.", "CCSD(T)": "On restricted Hartree–Fock orbitals, in x2c-TZVPPall, plus MP2's change on going to x2c-QZVPPall with added diffuse functions. Hf to Hg instead have cc-pwCVTZ-PP and cc-pwCVQZ-PP, with core potentials. The valence is correlated, with any shells just under it, and the rest is frozen. It isn't extrapolated to a complete basis.", "thermal_terms": "An ideal gas at 1 bar, of rigid rotors with PBE0-D3(BJ)'s unscaled harmonic vibrations. The entropy of modes under about 100 cm⁻¹ is damped by Grimme's formula. Only one conformer counts, so entropies and free energies of floppy molecules are rough. All the methods share these terms, and the spin–orbit shift.", "charges_and_bond_orders": "Intrinsic charges and spin populations come from the DFT code's own form of intrinsic atomic orbitals, and bond orders are Wiberg–Mayer indices in similar orbitals.", "spin_orbit_coupling": "Its shift is that of self-consistent two-component PBE0, in a triple-zeta basis with spin–orbit core potentials on heavy atoms. A light degenerate radical has its first-order lowering instead, and a free F, Cl or Br atom has its hydride's shift plus that lowering (an atom's from the DFT code's built-in PBE atom)."}, "check_against_measurements": "This reaction counts as unchecked, as the check had too few cases like it. On 20 measured enthalpies of splitting dimers (halides of Li, Na, K, Al, Ga, In, Sn and Fe, and Al2Me6), ωB97M-V is off by a mean of 5 kJ/mol (3.1%), and passes the marks that were set beforehand.", "check_of_the_search": "Of 139 random reactions that were searched again, with 2.5 times the effort and other random starts, 0 of 263 species and 2 of 32 saddles came out over 4 kJ/mol lower. The largest fall in a barrier was 41 kJ/mol (13%). The reaction enthalpies moved by a mean of 0.1 kJ/mol (0.04%). That leaves out 1 whose repeat hadn't ended.", "products_less_reactants": {"enthalpy_at_298_K_kJ_per_mol": {"ωB97M-V": 36.2, "PBE0-D3(BJ)": 39.2, "r²SCAN-D4": 2.6, "ωB97M(2)": 40.6, "CCSD(T)": 31.9}, "agreement": "The 5 values leave its sign open, as at least one is within 4 kJ/mol of zero. They span 38 kJ/mol, or 105% of ωB97M-V's.", "its_parts_kJ_per_mol": {"ωB97M-V electronic energy": 40.9, "spin–orbit shift": 0.1, "PBE0-D3(BJ) zero-point energy": -1.5, "heating to 298 K": -3.4}, "PBE0-D3(BJ)_entropy_at_298_K_J_per_mol_K": 162, "ωB97M-V_Gibbs_energy_at_1_bar_kJ_per_mol": {"298 K": -12, "500 K": -48, "700 K": -85}, "D3(BJ)_dispersion's_part_of_PBE0's_value_kJ_per_mol": 47.6}, "ceilings_on_the_rate": {"method": "A rough ceiling, as no path was searched: the equilibrium constant, times the rate at which the two products would rejoin if every collision of hard spheres 5 Å across did so, and at most kT/h. A barrier to rejoining, a change of spin or the need to line up makes the real rate lower, perhaps by powers of ten. It's the forward rate alone, in the high-pressure limit, so a small molecule at a reactor's pressure can be far slower, and a surface far faster. The rates aren't checked against measurements, and an error of 10 kJ/mol changes one 8-fold at 300 °C. The methods share their entropies, whose error can be tenfold too, and isn't in the spread.", "200 °C": "In every method it's at the cap that kT/h sets, 10^13.0 per s, so the energies don't limit it.", "300 °C": "In every method it's at the cap that kT/h sets, 10^13.1 per s, so the energies don't limit it.", "400 °C": "In every method it's at the cap that kT/h sets, 10^13.1 per s, so the energies don't limit it."}, "species": [{"species": "[HfI4]2", "name": "hafnium tetraiodide dimer", "formula": "Hf2I8", "spin": "singlet", "starts_relaxed": {"by the learned potential": 56, "by DFT, until clearly higher": 5}, "in_PBE0-D3(BJ)": {"bonds_to_the_centre": [{"ligand": "I", "count": 1, "binds": "bridging", "distances_Å": {"Hf–I": [2.773, 3.128]}, "sum_of_those_bonds'_orders": 1.23, "ligand's_intrinsic_charge_e": -0.14}, {"ligand": "I", "count": 1, "binds": "bridging", "distances_Å": {"Hf–I": [2.924, 2.953]}, "sum_of_those_bonds'_orders": 1.1, "ligand's_intrinsic_charge_e": -0.2}, {"ligand": "I", "count": 1, "binds": "bridging", "distances_Å": {"Hf–I": [2.736, 3.21]}, "sum_of_those_bonds'_orders": 1.26, "ligand's_intrinsic_charge_e": -0.12}, {"ligand": "I", "count": 2, "distances_Å": {"Hf–I": 2.701}, "bond_order": 1.11, "relaxed_force_constant_N_per_m": 151, "ligand's_intrinsic_charge_e": -0.22}, {"ligand": "I", "count": 2, "distances_Å": {"Hf–I": 2.678}, "bond_order": 1.19, "relaxed_force_constant_N_per_m": 151, "ligand's_intrinsic_charge_e": -0.18}, {"ligand": "I", "count": 1, "distances_Å": {"Hf–I": 2.688}, "bond_order": 1.16, "relaxed_force_constant_N_per_m": 157, "ligand's_intrinsic_charge_e": -0.2}], "angles_degrees": {"I–Hf–I": [82, 84, 86, 93, 97, 99, 125, 133, 175]}, "distance_between_the_centres_Å": 3.772, "bond_order_between_the_centres": 0.05, "centre's_charge_e": {"intrinsic": 0.75, "Bader": 2.08}, "dipole_moment_D": 1.36, "highest_filled_level_eV": -7.45, "orbital_gap_eV": 3.94, "zero_point_energy_kJ_per_mol": 14.2, "entropy_at_298_K_J_per_mol_K": 691, "strongest_harmonic_infrared_bands_[cm⁻¹,km/mol]": [[108, 10], [134, 5], [183, 54], [200, 106], [211, 51]], "atoms_Å": "Hf 0.000 0.000 0.000; I -1.405 -1.952 -1.379; I -0.818 1.641 -2.315; I 2.384 -0.198 -1.329; I 1.447 -3.118 -3.898; Hf 0.275 -0.692 -3.698; I -1.839 -0.984 -5.315; I 1.896 0.803 -5.227; I 0.623 -1.655 2.025; I -0.763 2.082 1.529"}}, {"species": "HfI4", "name": "hafnium tetraiodide", "formula": "HfI4", "spin": "singlet", "starts_relaxed": {"by the learned potential": 16, "by DFT, until clearly higher": 3}, "in_PBE0-D3(BJ)": {"bonds_to_the_centre": [{"ligand": "I", "count": 4, "distances_Å": {"Hf–I": 2.661}, "bond_order": 1.19, "relaxed_force_constant_N_per_m": 181, "ligand's_intrinsic_charge_e": -0.2}], "angles_degrees": {"I–Hf–I": [109, 110]}, "centre's_charge_e": {"intrinsic": 0.8, "Bader": 2.05}, "dipole_moment_D": 0.0, "highest_filled_level_eV": -7.9, "orbital_gap_eV": 5.34, "zero_point_energy_kJ_per_mol": 6.4, "entropy_at_298_K_J_per_mol_K": 426, "strongest_harmonic_infrared_bands_[cm⁻¹,km/mol]": [[218, 96]], "atoms_Å": "Hf 0.000 0.000 0.000; I 0.635 -2.581 0.142; I 0.110 0.802 -2.535; I 1.719 1.421 1.453; I -2.465 0.364 0.937"}}], "notes_on_the_results": {"remarks": ["The dimer is bridged by 3 I."]}, "run_times": ["search over shapes, conformers and spins, with the learned potential OrbMol-v2, 2 runs (5 to 10 atoms): 13 to 108 s each on 4 vCPUs (AMD EPYC).", "PBE0-D3(BJ) relaxations and vibrations, in the DFT code (10 atoms): 4,244 s on 16 vCPUs (AMD EPYC).", "single points in four functionals, with PBE0's charges and bond orders, in the DFT code (10 atoms): 483 s on 16 vCPUs (AMD EPYC).", "PBE0-D3(BJ) relaxations and vibrations, in the DFT code (5 atoms): 535 s on 8 vCPUs (AMD EPYC).", "single points in four functionals, with PBE0's charges and bond orders, in the DFT code (5 atoms): 107 s on 8 vCPUs (AMD EPYC).", "PBE0 single points without and with spin–orbit coupling, in the DFT code (10 atoms): 56 s on 16 vCPUs (AMD EPYC).", "CCSD(T) in a triple-zeta basis, and MP2 in a quadruple-zeta one, in the DFT code (10 atoms): 82 s on one H200.", "PBE0 single points without and with spin–orbit coupling, in the DFT code (5 atoms): 9 s on 8 vCPUs (AMD EPYC).", "CCSD(T) in a triple-zeta basis, and MP2 in a quadruple-zeta one, in the DFT code (5 atoms): 137 s on 16 vCPUs (AMD EPYC)."]}